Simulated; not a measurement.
{"formula": "SrLaCuTeS2", "space_group": "Cmcm", "property": "infrared spectrum", "method": {"name": "r²SCAN+rVV10, from the harmonic vibrations at Γ and the Born charges, with the response to a field in r²SCAN", "program": "dft", "known_error": "In our tests of r²SCAN on 200 measured infrared and Raman lines of 41 crystals, half of the frequencies were within 1.6% and nine in ten within 7%, soft ones worst, but no intensity was compared with a measurement."}, "notes": ["By symmetry, the optical modes are 5Ag + 4B1g + B2g + 5B3g, seen in Raman spectra alone; 6B1u + 6B2u + 4B3u, seen in infrared spectra alone; and 2Au, seen in neither.", "Only a few kinds of bond are examined in naming a mode's motion, so it may also stretch others.", "The lines are at their harmonic, transverse frequencies. Stability away from Γ wasn't calculated. Intensities are areas, averaged over directions and for a mole of the formula as it's written. A relative one has the largest as 100, and is null where symmetry forbids the line. Brackets give the direction of the field that is absorbed. Only the main shares of the kinetic energy are given.", "The values leave out spin–orbit coupling.", "The remaining notes are on the crystal's structure and ground state.", "r²SCAN+rVV10 puts Cu's and Ag's filled d levels too high, so such a compound's gap is typically 0.6 to 1.1 eV too narrow, and can close."], "values": {"infrared_active_lines": 16, "strongest_line_cm-1": 200, "its_intensity_km_per_mol": 725, "total_intensity_km_per_mol": 1824, "highest_polar_longitudinal_frequency_cm-1": 290, "lines": [{"frequency_cm-1": 35, "symmetry": "B1u (∥ c)", "relative_intensity": 0, "raman_active": false, "kinetic_energy": "La 46%, Sr 26%, Te 18%"}, {"frequency_cm-1": 51, "symmetry": "B1g", "relative_intensity": null, "raman_active": true, "kinetic_energy": "Te 49%, Cu 31%, Sr 18%"}, {"frequency_cm-1": 61, "symmetry": "Ag", "relative_intensity": null, "raman_active": true, "kinetic_energy": "Te 39%, Cu 32%, Sr 20%"}, {"frequency_cm-1": 63, "symmetry": "Au", "relative_intensity": null, "raman_active": false, "kinetic_energy": "La 87%"}, {"frequency_cm-1": 73, "symmetry": "B3u (∥ a)", "relative_intensity": 3, "raman_active": false, "kinetic_energy": "La 47%, Cu 26%, Te 23%"}, {"frequency_cm-1": 73, "symmetry": "B3g", "relative_intensity": null, "raman_active": true, "kinetic_energy": "Sr 46%, Cu 33%, S 20%"}, {"frequency_cm-1": 91, "symmetry": "B1u (∥ c)", "relative_intensity": 7, "raman_active": false, "kinetic_energy": "Cu 62%, S 17%", "motion": "shifts CuS₂ groups"}, {"frequency_cm-1": 98, "symmetry": "B2u (∥ b)", "relative_intensity": 5, "raman_active": false, "kinetic_energy": "La 35%, Cu 33%, Te 16%"}, {"frequency_cm-1": 103, "symmetry": "B1g", "relative_intensity": null, "raman_active": true, "kinetic_energy": "Sr 75%, Cu 18%"}, {"frequency_cm-1": 104, "symmetry": "B3g", "relative_intensity": null, "raman_active": true, "kinetic_energy": "Sr 47%, Cu 47%"}, {"frequency_cm-1": 106, "symmetry": "B3u (∥ a)", "relative_intensity": 0, "raman_active": false, "kinetic_energy": "Sr 73%"}, {"frequency_cm-1": 119, "symmetry": "B3g", "relative_intensity": null, "raman_active": true, "kinetic_energy": "Te 97%"}, {"frequency_cm-1": 120, "symmetry": "B2u (∥ b)", "relative_intensity": 4, "raman_active": false, "kinetic_energy": "La 54%, Sr 33%"}, {"frequency_cm-1": 121, "symmetry": "Ag", "relative_intensity": null, "raman_active": true, "kinetic_energy": "Sr 76%, Cu 16%"}, {"frequency_cm-1": 125, "symmetry": "B1u (∥ c)", "relative_intensity": 3, "raman_active": false, "kinetic_energy": "Sr 45%, La 41%"}, {"frequency_cm-1": 134, "symmetry": "B1g", "relative_intensity": null, "raman_active": true, "kinetic_energy": "Cu 51%, Te 46%", "motion": "stretches Cu–Te"}, {"frequency_cm-1": 134, "symmetry": "B3u (∥ a)", "relative_intensity": 5, "raman_active": false, "kinetic_energy": "Cu 50%, Te 47%", "motion": "stretches Cu–Te"}, {"frequency_cm-1": 135, "symmetry": "B2u (∥ b)", "relative_intensity": 11, "raman_active": false, "kinetic_energy": "Sr 37%, La 32%"}, {"frequency_cm-1": 138, "symmetry": "B1u (∥ c)", "relative_intensity": 22, "raman_active": false, "kinetic_energy": "La 53%, Te 44%"}, {"frequency_cm-1": 147, "symmetry": "Ag", "relative_intensity": null, "raman_active": true, "kinetic_energy": "Te 56%, Cu 39%", "motion": "stretches Cu–Te"}, {"frequency_cm-1": 154, "symmetry": "B2u (∥ b)", "relative_intensity": 8, "raman_active": false, "kinetic_energy": "Te 45%, La 28%, Cu 18%"}, {"frequency_cm-1": 194, "symmetry": "Au", "relative_intensity": null, "raman_active": false, "kinetic_energy": "S 87%", "motion": "turns CuS₂ groups"}, {"frequency_cm-1": 200, "symmetry": "B3u (∥ a)", "relative_intensity": 100, "raman_active": false, "kinetic_energy": "S 82%"}, {"frequency_cm-1": 207, "symmetry": "B1u (∥ c)", "relative_intensity": 50, "raman_active": false, "kinetic_energy": "S 78%, La 16%", "motion": "turns CuS₂ groups"}, {"frequency_cm-1": 211, "symmetry": "B2g", "relative_intensity": null, "raman_active": true, "kinetic_energy": "S 100%", "motion": "turns CuS₂ groups"}, {"frequency_cm-1": 216, "symmetry": "B1g", "relative_intensity": null, "raman_active": true, "kinetic_energy": "S 95%"}, {"frequency_cm-1": 236, "symmetry": "B1u (∥ c)", "relative_intensity": 1, "raman_active": false, "kinetic_energy": "S 75%, Cu 20%", "motion": "stretches Cu–S antisymmetrically"}, {"frequency_cm-1": 241, "symmetry": "B3g", "relative_intensity": null, "raman_active": true, "kinetic_energy": "S 78%, Cu 17%", "motion": "stretches Cu–S antisymmetrically"}, {"frequency_cm-1": 243, "symmetry": "B2u (∥ b)", "relative_intensity": 24, "raman_active": false, "kinetic_energy": "S 76%", "motion": "stretches Cu–S symmetrically"}, {"frequency_cm-1": 246, "symmetry": "B3g", "relative_intensity": null, "raman_active": true, "kinetic_energy": "S 95%", "motion": "turns CuS₂ groups"}, {"frequency_cm-1": 247, "symmetry": "Ag", "relative_intensity": null, "raman_active": true, "kinetic_energy": "S 87%", "motion": "stretches Cu–S symmetrically"}, {"frequency_cm-1": 269, "symmetry": "Ag", "relative_intensity": null, "raman_active": true, "kinetic_energy": "S 97%", "motion": "bends CuS₂ groups"}, {"frequency_cm-1": 276, "symmetry": "B2u (∥ b)", "relative_intensity": 8, "raman_active": false, "kinetic_energy": "S 85%"}]}, "structure": {"cell": {"a": 4.138, "b": 13.833, "c": 11.564}, "sites": [["Sr", "4c", 0, 0.2147, 0.25], ["La", "4a", 0, 0, 0], ["Cu", "4c", 0, 0.5202, 0.25], ["Te", "4c", 0, 0.9012, 0.25], ["S", "8f", 0, 0.3767, 0.5912]], "relaxed_in": "r²SCAN+rVV10", "starting_structure": "a calculated one from the Open Quantum Materials Database"}, "ground_state": {"method": "r²SCAN+rVV10", "program": "dft", "energy_above_hull_meV_per_atom": 80, "magnetic_order": "none"}, "notes_on_the_results": {"notes": ["The Born charges, as means over directions and each element's atoms, are 2.70 for Sr, 3.84 for La, 0.33 for Cu, −2.10 for Te and −2.39 for S. A line's dipole needn't follow from the mean Born charges, since their principal values run from 1.87 to 3.37 for Sr, from 1.96 to 5.14 for La and from −2.95 to −1.56 for S."]}, "run_times": {"this_property": ["r²SCAN+rVV10 finite-difference Γ-point phonons with their ground state (12 atoms, 80 k-points): 1.8 min on 16 vCPUs (Intel Xeon).", "r²SCAN DFPT permittivity and Born charges with their ground state (12 atoms, 80 k-points, 240-point k-mesh for the density and further k-points of its own for the field's response): 3.4 min on 16 vCPUs (Intel Xeon).", "Together these used 83 vCPU-minutes."]}}